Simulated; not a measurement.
{"pair": "H–Br", "atomic_numbers": [1, 35], "series": ["Short-range repulsion between H and another atom", "Short-range repulsion between Br and another atom"], "about": "The energy of two neutral atoms as they're pushed together, over that of the separate atoms in the same method. It sets how an ion scatters and slows in plasma etching, sputtering and implantation. Each value is that of the lowest electronic state found with the nuclei at rest. A real collision can be too fast to stay in that state, and can eject electrons, and in a solid the neighbours change the last few eV.", "method": "All-electron calculations in PySCF, spin-unrestricted, with scalar relativity (spin-free X2C), Gaussian nuclei, density fitting and no spin–orbit coupling. The basis is Dyall's uncontracted all-electron triple-zeta one, to which we added even-tempered diffuse functions, and d and f functions in its gaps. It has no counterpoise correction. Of the functionals, r²SCAN is the main one, and only ωB97M-V has a term for dispersion.", "search": "At each distance r²SCAN searched the spins and the numbers of filled σ, π, δ and φ orbitals, in the like double-zeta basis, with real orbitals and the symmetry C2v. It moved one electron at a time, tried the neighbouring distances' configurations and orbitals, and tried opposite spins on the two atoms. The other methods ranked up to twelve of its configurations within 2 eV of its lowest, in that basis. Its own lowest few and each of theirs were then run in the triple-zeta basis, where each method gives its lowest. They all start from r²SCAN's orbitals, so they can miss a state that it puts higher or lacks, as where Hartree–Fock would part the two spins further, or slide into another of the same symmetry. No solution's stability was tested, so one may be a saddle point, and too high. For each free atom, up to eight within 2 eV were run in every method. A d-block atom was also run from every high-spin filling of its s and d orbitals, and of their hybrids. Under about 100 eV, Hartree–Fock then made a like search of its own for the pair, and gives the lower of its two results. MP2 and CCSD(T) weren't run on that search's states.", "correlated_methods": "CCSD(T) is unrestricted MP2 in the triple-zeta basis, plus the difference between CCSD(T) and MP2 in the double-zeta one, without its highest empty orbitals. For the pair it's the lowest over the configurations that are lowest in r²SCAN, ωB97M-V or MP2. A run with an amplitude over 0.6 has broken down, and isn't counted, for the pair or for an atom. CCSD(T) also needs the same Hartree–Fock determinant in both bases. So under 100 eV it isn't given where a jump in the difference between their MP2 correlation energies suggests otherwise, as at about 0.2% of points. MP2 and CCSD(T) correlate all 36 electrons.", "formulas": "ZBL, Kr–C and Molière aren't calculations of this pair. They're the general screened Coulomb formulas that simulators of sputtering and implantation use, with the last two on Firsov's screening length, as in SDTrimSP's manual (Mutzke et al., report IPP 2019-02).", "numerical_checks": "A sample of 89 pairs was searched again, about twice as widely. Atoms with open d shells are the hardest to search, and there is one such atom in 39 of those pairs, and two in 14. Of the sample's 1845 distances, the second search was over 0.05 eV lower at 5 (at worst by 0.08 eV, for Mg–La at 2.2 Å, or 4% of its energy of 2.11 eV), and the first at 4 (at worst by 0.12 eV, for Br–Zr at 2 Å, or 7.1% of its energy of -1.67 eV). At 24 test geometries of 12 pairs, a much finer grid, exact integrals on the same density, and dropping fewer nearly dependent functions each moved r²SCAN's repulsion by at most 0.004 eV, and at most 0.7%.", "lab_check": "This sort of pair hasn't been checked against measurements, which we have only for pairs of noble gases. Pairs of noble gases missed our check against 26 curves of 14 pairs, which were fitted to the scattering of fast beams between 1954 and 1974, and mostly come from one review (Leonas, Sov. Phys. Usp. 15, 266 (1973)). At the middles of those curves, from 0.4 to 78 eV, r²SCAN's closest approach is off by a mean 5.4% (the mark was 5%, the signed mean is +3.7% and the worst 13%), CCSD(T)'s by 5.4% and the ZBL formula's by 9.7%. In its changes between pairs, of a mean 0.61 Å, r²SCAN is off by 21% (the mark was a third), with the right sign in 219 of the 222 over 0.1 Å.", "free_atoms_in_r²SCAN": {"H": {"spin": 1, "highest_filled_level_eV": -8.03}, "Br": {"spin": 1, "highest_filled_level_eV": -7.75}}, "energies_eV": [{"distance_Å": 0.05, "r²SCAN": 6785.5, "LDA": 6785.7, "PBE0": 6785.6, "ωB97M-V": 6785.7, "Hartree–Fock": 6786.6, "MP2": 6785.3, "CCSD(T)": 6785.3, "ZBL": 7020.7, "Kr–C": 7067.2, "Molière": 6722.1}, {"distance_Å": 0.07, "r²SCAN": 4251.7, "LDA": 4251.8, "PBE0": 4251.8, "ωB97M-V": 4251.8, "Hartree–Fock": 4252.8, "MP2": 4251.4, "CCSD(T)": 4251.5, "ZBL": 4434.0, "Kr–C": 4450.3, "Molière": 4234.9}, {"distance_Å": 0.1, "r²SCAN": 2495.0, "LDA": 2494.6, "PBE0": 2494.9, "ωB97M-V": 2495.0, "Hartree–Fock": 2496.0, "MP2": 2494.6, "CCSD(T)": 2494.6, "ZBL": 2620.8, "Kr–C": 2616.1, "Molière": 2496.9}, {"distance_Å": 0.125, "r²SCAN": 1740.7, "LDA": 1740.2, "PBE0": 1740.7, "ωB97M-V": 1740.8, "Hartree–Fock": 1741.8, "MP2": 1740.3, "CCSD(T)": 1740.3, "ZBL": 1840.3, "Kr–C": 1830.1, "Molière": 1750.2}, {"distance_Å": 0.15, "r²SCAN": 1267.3, "LDA": 1266.8, "PBE0": 1267.2, "ωB97M-V": 1267.3, "Hartree–Fock": 1268.2, "MP2": 1266.8, "CCSD(T)": 1266.8, "ZBL": 1355.7, "Kr–C": 1345.2, "Molière": 1288.3}, {"distance_Å": 0.2, "r²SCAN": 725.2, "LDA": 725.0, "PBE0": 725.3, "ωB97M-V": 725.2, "Hartree–Fock": 726.0, "MP2": 724.7, "CCSD(T)": 724.7, "ZBL": 807.0, "Kr–C": 801.1, "Molière": 769.9}, {"distance_Å": 0.25, "r²SCAN": 447.9, "LDA": 447.8, "PBE0": 448.0, "ωB97M-V": 447.9, "Hartree–Fock": 448.7, "MP2": 447.4, "CCSD(T)": 447.4, "ZBL": 520.3, "Kr–C": 519.4, "Molière": 503.1}, {"distance_Å": 0.3, "r²SCAN": 295.3, "LDA": 295.1, "PBE0": 295.5, "ωB97M-V": 295.4, "Hartree–Fock": 296.2, "MP2": 294.9, "CCSD(T)": 294.9, "ZBL": 353.6, "Kr–C": 355.8, "Molière": 349.6}, {"distance_Å": 0.35, "r²SCAN": 205.7, "LDA": 205.3, "PBE0": 205.8, "ωB97M-V": 205.7, "Hartree–Fock": 206.8, "MP2": 205.3, "CCSD(T)": 205.4, "ZBL": 249.6, "Kr–C": 253.4, "Molière": 254.0}, {"distance_Å": 0.4, "r²SCAN": 149.1, "LDA": 148.6, "PBE0": 149.3, "ωB97M-V": 149.3, "Hartree–Fock": 150.5, "MP2": 148.8, "CCSD(T)": 149.0, "ZBL": 181.5, "Kr–C": 185.7, "Molière": 190.8}, {"distance_Å": 0.45, "r²SCAN": 111.0, "LDA": 110.3, "PBE0": 111.1, "ωB97M-V": 111.1, "Hartree–Fock": 112.5, "MP2": 110.7, "CCSD(T)": 110.9, "ZBL": 135.2, "Kr–C": 139.2, "Molière": 147.1}, {"distance_Å": 0.5, "r²SCAN": 83.62, "LDA": 82.93, "PBE0": 83.82, "ωB97M-V": 83.8, "Hartree–Fock": 85.27, "MP2": 83.43, "CCSD(T)": 83.62, "ZBL": 102.7, "Kr–C": 106.3, "Molière": 115.7}, {"distance_Å": 0.6, "r²SCAN": 47.61, "LDA": 46.96, "PBE0": 47.82, "ωB97M-V": 47.77, "Hartree–Fock": 49.27, "MP2": 47.47, "CCSD(T)": 47.65, "ZBL": 62.16, "Kr–C": 64.7, "Molière": 74.63}, {"distance_Å": 0.7, "r²SCAN": 26.2, "LDA": 25.62, "PBE0": 26.38, "ωB97M-V": 26.32, "Hartree–Fock": 27.72, "MP2": 26.06, "CCSD(T)": 26.21, "ZBL": 39.54, "Kr–C": 41.23, "Molière": 50.11}, {"distance_Å": 0.8, "r²SCAN": 13.28, "LDA": 12.77, "PBE0": 13.44, "ωB97M-V": 13.37, "Hartree–Fock": 14.66, "MP2": 13.15, "CCSD(T)": 13.27, "ZBL": 26.12, "Kr–C": 27.24, "Molière": 34.54}, {"distance_Å": 0.9, "r²SCAN": 5.531, "LDA": 5.045, "PBE0": 5.665, "ωB97M-V": 5.599, "Hartree–Fock": 6.807, "MP2": 5.408, "CCSD(T)": 5.499, "ZBL": 17.76, "Kr–C": 18.52, "Molière": 24.27}, {"distance_Å": 1.0, "r²SCAN": 0.944, "LDA": 0.462, "PBE0": 1.056, "ωB97M-V": 1.001, "Hartree–Fock": 2.156, "MP2": 0.838, "CCSD(T)": 0.908, "ZBL": 12.36, "Kr–C": 12.89, "Molière": 17.28}, {"distance_Å": 1.1, "r²SCAN": -1.694, "LDA": -2.188, "PBE0": -1.598, "ωB97M-V": -1.642, "Hartree–Fock": -0.513, "MP2": -1.774, "CCSD(T)": -1.725, "ZBL": 8.769, "Kr–C": 9.139, "Molière": 12.44}, {"distance_Å": 1.2, "r²SCAN": -3.124, "LDA": -3.639, "PBE0": -3.039, "ωB97M-V": -3.071, "Hartree–Fock": -1.947, "MP2": -3.172, "CCSD(T)": -3.143, "ZBL": 6.32, "Kr–C": 6.583, "Molière": 9.038}], "closest_approach": {"about": "The turning point of a head-on collision with that energy in the centre-of-mass frame, by interpolating each method's energies.", "values": [{"energy_eV": 1, "distance_Å": {"r²SCAN": 0.998, "LDA": 0.985, "PBE0": 1.002, "ωB97M-V": 1.0, "Hartree–Fock": 1.036, "MP2": 0.995, "CCSD(T)": 0.997, "ZBL": 1.848, "Kr–C": 1.843, "Molière": 1.94}, "formulas'_errors_in_%_of_r²SCAN's_distance": {"ZBL": 85.1, "Kr–C": 84.6, "Molière": 94.3}, "of_the_methods_but_Hartree–Fock": {"spread_in_%_of_r²SCAN's_distance": 1.7, "against_ZBL": "all stop the atoms closer together"}}, {"energy_eV": 3, "distance_Å": {"r²SCAN": 0.948, "LDA": 0.938, "PBE0": 0.951, "ωB97M-V": 0.95, "Hartree–Fock": 0.977, "MP2": 0.946, "CCSD(T)": 0.948, "ZBL": 1.444, "Kr–C": 1.456, "Molière": 1.561}, "formulas'_errors_in_%_of_r²SCAN's_distance": {"ZBL": 52.3, "Kr–C": 53.5, "Molière": 64.6}, "of_the_methods_but_Hartree–Fock": {"spread_in_%_of_r²SCAN's_distance": 1.4, "against_ZBL": "all stop the atoms closer together"}}, {"energy_eV": 10, "distance_Å": {"r²SCAN": 0.836, "LDA": 0.83, "PBE0": 0.838, "ωB97M-V": 0.837, "Hartree–Fock": 0.853, "MP2": 0.835, "CCSD(T)": 0.836, "ZBL": 1.061, "Kr–C": 1.073, "Molière": 1.168}, "formulas'_errors_in_%_of_r²SCAN's_distance": {"ZBL": 26.9, "Kr–C": 28.3, "Molière": 39.7}, "of_the_methods_but_Hartree–Fock": {"spread_in_%_of_r²SCAN's_distance": 0.9, "against_ZBL": "all stop the atoms closer together"}}, {"energy_eV": 30, "distance_Å": {"r²SCAN": 0.678, "LDA": 0.675, "PBE0": 0.679, "ωB97M-V": 0.679, "Hartree–Fock": 0.687, "MP2": 0.677, "CCSD(T)": 0.678, "ZBL": 0.766, "Kr–C": 0.776, "Molière": 0.839}, "formulas'_errors_in_%_of_r²SCAN's_distance": {"ZBL": 12.9, "Kr–C": 14.4, "Molière": 23.8}, "of_the_methods_but_Hartree–Fock": {"spread_in_%_of_r²SCAN's_distance": 0.6, "against_ZBL": "all stop the atoms closer together"}}, {"energy_eV": 100, "distance_Å": {"r²SCAN": 0.4683, "LDA": 0.4671, "PBE0": 0.4686, "ωB97M-V": 0.4686, "Hartree–Fock": 0.4711, "MP2": 0.4679, "CCSD(T)": 0.4682, "ZBL": 0.505, "Kr–C": 0.512, "Molière": 0.532}, "formulas'_errors_in_%_of_r²SCAN's_distance": {"ZBL": 7.8, "Kr–C": 9.3, "Molière": 13.6}, "of_the_methods_but_Hartree–Fock": {"spread_in_%_of_r²SCAN's_distance": 0.3, "against_ZBL": "all stop the atoms closer together"}}, {"energy_eV": 300, "distance_Å": {"r²SCAN": 0.298, "LDA": 0.2979, "PBE0": 0.298, "ωB97M-V": 0.298, "Hartree–Fock": 0.2984, "MP2": 0.2978, "CCSD(T)": 0.2978, "ZBL": 0.323, "Kr–C": 0.3245, "Molière": 0.3232}, "formulas'_errors_in_%_of_r²SCAN's_distance": {"ZBL": 8.4, "Kr–C": 8.9, "Molière": 8.5}, "of_the_methods_but_Hartree–Fock": {"spread_in_%_of_r²SCAN's_distance": 0.1, "against_ZBL": "all stop the atoms closer together"}}, {"energy_eV": 1000, "distance_Å": {"r²SCAN": 0.1702, "LDA": 0.1701, "PBE0": 0.1702, "ωB97M-V": 0.1702, "Hartree–Fock": 0.1702, "MP2": 0.1701, "CCSD(T)": 0.1701, "ZBL": 0.1782, "Kr–C": 0.1773, "Molière": 0.1733}, "formulas'_errors_in_%_of_r²SCAN's_distance": {"ZBL": 4.7, "Kr–C": 4.2, "Molière": 1.8}, "of_the_methods_but_Hartree–Fock": {"spread_in_%_of_r²SCAN's_distance": 0.0, "against_ZBL": "all stop the atoms closer together"}}, {"energy_eV": 3000, "distance_Å": {"r²SCAN": 0.0887, "LDA": 0.0887, "PBE0": 0.0887, "ωB97M-V": 0.0887, "Hartree–Fock": 0.0887, "MP2": 0.0887, "CCSD(T)": 0.0887, "ZBL": 0.0915, "Kr–C": 0.0915, "Molière": 0.0886}, "formulas'_errors_in_%_of_r²SCAN's_distance": {"ZBL": 3.2, "Kr–C": 3.2, "Molière": 0.0}, "of_the_methods_but_Hartree–Fock": {"spread_in_%_of_r²SCAN's_distance": 0.0, "against_ZBL": "all stop the atoms closer together"}}]}, "momentum_transfer_cross_section": {"about": "The classical scattering integral of 1 − cos θ over the impact area, at that energy in the centre-of-mass frame, by our own quadrature. A calculated curve counts only where it's positive, so the pair's attraction is left out. The nuclear stopping is the energy that the moving atom loses to one at rest, integrated over the impact area, and so is that area times half its loss in a head-on collision. It's for the elements' mean masses, and leaves out electronic stopping.", "values": [{"energy_eV": 100, "area_Å²": {"r²SCAN": 0.92, "LDA": 0.914, "PBE0": 0.922, "ωB97M-V": 0.922, "Hartree–Fock": 0.935, "MP2": 0.919, "CCSD(T)": 0.921, "ZBL": 1.07, "Kr–C": 1.1, "Molière": 1.24}, "formulas'_errors_in_%_of_r²SCAN's_area": {"ZBL": 16.2, "Kr–C": 19.5, "Molière": 34.8}, "nuclear_stopping": {"H on Br": {"energy_in_the_laboratory_eV": 101, "eV_Å²": {"r²SCAN": 2.29, "ZBL": 2.66}}, "Br on H": {"energy_in_the_laboratory_eV": 8027, "eV_Å²": {"r²SCAN": 182.0, "ZBL": 211.0}}}}, {"energy_eV": 300, "area_Å²": {"r²SCAN": 0.404, "LDA": 0.403, "PBE0": 0.405, "ωB97M-V": 0.405, "Hartree–Fock": 0.407, "MP2": 0.404, "CCSD(T)": 0.404, "ZBL": 0.467, "Kr–C": 0.477, "Molière": 0.494}, "formulas'_errors_in_%_of_r²SCAN's_area": {"ZBL": 15.6, "Kr–C": 17.9, "Molière": 22.3}, "nuclear_stopping": {"H on Br": {"energy_in_the_laboratory_eV": 304, "eV_Å²": {"r²SCAN": 3.02, "ZBL": 3.49}}, "Br on H": {"energy_in_the_laboratory_eV": 24081, "eV_Å²": {"r²SCAN": 240.0, "ZBL": 277.0}}}}, {"energy_eV": 1000, "area_Å²": {"r²SCAN": 0.141, "LDA": 0.141, "PBE0": 0.141, "ωB97M-V": 0.141, "Hartree–Fock": 0.141, "MP2": 0.141, "CCSD(T)": 0.141, "ZBL": 0.159, "Kr–C": 0.159, "Molière": 0.155}, "formulas'_errors_in_%_of_r²SCAN's_area": {"ZBL": 13.0, "Kr–C": 12.9, "Molière": 9.9}, "nuclear_stopping": {"H on Br": {"energy_in_the_laboratory_eV": 1013, "eV_Å²": {"r²SCAN": 3.51, "ZBL": 3.97}}, "Br on H": {"energy_in_the_laboratory_eV": 80270, "eV_Å²": {"r²SCAN": 278.0, "ZBL": 314.0}}}}, {"energy_eV": 3000, "area_Å²": {"r²SCAN": 0.045, "LDA": 0.045, "PBE0": 0.045, "ωB97M-V": 0.045, "Hartree–Fock": 0.045, "MP2": 0.045, "CCSD(T)": 0.045, "ZBL": 0.0487, "Kr–C": 0.0484, "Molière": 0.0461}, "formulas'_errors_in_%_of_r²SCAN's_area": {"ZBL": 8.2, "Kr–C": 7.6, "Molière": 2.4}, "nuclear_stopping": {"H on Br": {"energy_in_the_laboratory_eV": 3038, "eV_Å²": {"r²SCAN": 3.36, "ZBL": 3.64}}, "Br on H": {"energy_in_the_laboratory_eV": 240810, "eV_Å²": {"r²SCAN": 267.0, "ZBL": 288.0}}}}]}, "electronic_states": {"about": "In r²SCAN. The screening is the energy as a share of the bare nuclei's repulsion. The spin is the excess of electrons with one spin over those with the other, or 2S. Where S² is well over S(S + 1), the determinant mixes several spin states, and its spin needn't be the true ground state's. Other methods' spins are given where their lowest configuration's differs. A dipole is positive if the second atom's end is. The next configuration's energy is over the lowest's, and is given only where one that was run lies within 1 eV. It has to differ in its numbers of σ, π, δ or φ electrons, or of doubly filled orbitals.", "values": [{"distance_Å": 0.05, "screening": 0.673, "electrons": "16 σ, 16 π, 4 δ", "spin": 0, "S²": 0.0, "highest_filled_level_eV": -9.49, "dipole_D": -0.24, "starts_tried": 4}, {"distance_Å": 0.07, "screening": 0.591, "electrons": "16 σ, 16 π, 4 δ", "spin": 0, "S²": 0.0, "highest_filled_level_eV": -9.47, "dipole_D": -0.23, "starts_tried": 5}, {"distance_Å": 0.1, "screening": 0.495, "electrons": "16 σ, 16 π, 4 δ", "spin": 0, "S²": 0.0, "highest_filled_level_eV": -9.43, "dipole_D": -0.15, "starts_tried": 5}, {"distance_Å": 0.125, "screening": 0.432, "electrons": "16 σ, 16 π, 4 δ", "spin": 0, "S²": 0.0, "highest_filled_level_eV": -9.37, "dipole_D": -0.11, "starts_tried": 5}, {"distance_Å": 0.15, "screening": 0.377, "electrons": "16 σ, 16 π, 4 δ", "spin": 0, "S²": 0.0, "highest_filled_level_eV": -9.31, "dipole_D": -0.12, "starts_tried": 5}, {"distance_Å": 0.2, "screening": 0.288, "electrons": "16 σ, 16 π, 4 δ", "spin": 0, "S²": 0.0, "highest_filled_level_eV": -9.22, "dipole_D": -0.16, "starts_tried": 5}, {"distance_Å": 0.25, "screening": 0.222, "electrons": "16 σ, 16 π, 4 δ", "spin": 0, "S²": 0.0, "highest_filled_level_eV": -9.19, "dipole_D": -0.22, "starts_tried": 5}, {"distance_Å": 0.3, "screening": 0.176, "electrons": "16 σ, 16 π, 4 δ", "spin": 0, "S²": 0.0, "highest_filled_level_eV": -9.16, "dipole_D": -0.28, "starts_tried": 5}, {"distance_Å": 0.35, "screening": 0.143, "electrons": "16 σ, 16 π, 4 δ", "spin": 0, "S²": 0.0, "highest_filled_level_eV": -9.1, "dipole_D": -0.35, "starts_tried": 5}, {"distance_Å": 0.4, "screening": 0.118, "electrons": "16 σ, 16 π, 4 δ", "spin": 0, "S²": 0.0, "highest_filled_level_eV": -8.99, "dipole_D": -0.44, "starts_tried": 5}, {"distance_Å": 0.45, "screening": 0.0991, "electrons": "16 σ, 16 π, 4 δ", "spin": 0, "S²": 0.0, "highest_filled_level_eV": -8.85, "dipole_D": -0.53, "starts_tried": 5}, {"distance_Å": 0.5, "screening": 0.083, "electrons": "16 σ, 16 π, 4 δ", "spin": 0, "S²": 0.0, "highest_filled_level_eV": -8.71, "dipole_D": -0.61, "starts_tried": 5}, {"distance_Å": 0.6, "screening": 0.0567, "electrons": "16 σ, 16 π, 4 δ", "spin": 0, "S²": 0.0, "highest_filled_level_eV": -8.45, "dipole_D": -0.69, "starts_tried": 5}, {"distance_Å": 0.7, "screening": 0.0364, "electrons": "16 σ, 16 π, 4 δ", "spin": 0, "S²": 0.0, "highest_filled_level_eV": -8.27, "dipole_D": -0.71, "starts_tried": 5}, {"distance_Å": 0.8, "screening": 0.0211, "electrons": "16 σ, 16 π, 4 δ", "spin": 0, "S²": 0.0, "highest_filled_level_eV": -8.15, "dipole_D": -0.7, "starts_tried": 5}, {"distance_Å": 0.9, "screening": 0.00988, "electrons": "16 σ, 16 π, 4 δ", "spin": 0, "S²": 0.0, "highest_filled_level_eV": -8.07, "dipole_D": -0.68, "starts_tried": 5}, {"distance_Å": 1.0, "screening": 0.00187, "electrons": "16 σ, 16 π, 4 δ", "spin": 0, "S²": 0.0, "highest_filled_level_eV": -7.99, "dipole_D": -0.68, "starts_tried": 5}, {"distance_Å": 1.1, "screening": -0.0037, "electrons": "16 σ, 16 π, 4 δ", "spin": 0, "S²": 0.0, "highest_filled_level_eV": -7.93, "dipole_D": -0.7, "starts_tried": 5}, {"distance_Å": 1.2, "screening": -0.00744, "electrons": "16 σ, 16 π, 4 δ", "spin": 0, "S²": 0.0, "highest_filled_level_eV": -7.87, "dipole_D": -0.73, "starts_tried": 5}]}, "convergence_with_the_basis": [{"distance_Å": 0.1, "r²SCAN_eV": {"double_zeta": 2496.2, "triple_zeta": 2495.0, "quadruple_zeta": 2494.8}, "triple_over_quadruple_in_%": 0.0}, {"distance_Å": 0.3, "r²SCAN_eV": {"double_zeta": 295.9, "triple_zeta": 295.3, "quadruple_zeta": 295.2}, "triple_over_quadruple_in_%": 0.0}, {"distance_Å": 0.7, "r²SCAN_eV": {"double_zeta": 26.31, "triple_zeta": 26.2, "quadruple_zeta": 26.14}, "triple_over_quadruple_in_%": 0.2}, {"distance_Å": 0.9, "r²SCAN_eV": {"double_zeta": 5.632, "triple_zeta": 5.531, "quadruple_zeta": 5.512}, "triple_over_quadruple_in_%": 0.4}], "against_VASP": {"about": "How close VASP's PAW files can come. These are other runs than those above: r²SCAN without spin and with Fermi smearing of 0.3 eV, for the pair and its atoms, so that both codes treat spin and occupations alike. The values are free energies. VASP had its PBE-made files, a cubic box of 11 Å and the stated cutoff. Its error is against PySCF with all electrons, and includes those of its frozen cores, its overlapping spheres, its cutoff and its box, and that of PySCF's basis. The box's reached 3.5% in tests with Cs, at 3 eV. VASP's error is given as a percentage only where the all-electron repulsion is over 3 eV. A null is a run that didn't converge or finish, as VASP's may not where its spheres overlap far.", "values": [{"distance_Å": 0.35, "all_electrons_eV": 205.1, "VASP_eV": {"H and Br at 400 eV": 153.7, "H_h_GW and Br_GW at 900 eV": 152.2}, "error_in_%": {"H and Br at 400 eV": -25.1, "H_h_GW and Br_GW at 900 eV": -25.8}}, {"distance_Å": 0.4, "all_electrons_eV": 148.6, "VASP_eV": {"H and Br at 400 eV": 118.3, "H_h_GW and Br_GW at 900 eV": 117.5}, "error_in_%": {"H and Br at 400 eV": -20.4, "H_h_GW and Br_GW at 900 eV": -20.9}}, {"distance_Å": 0.45, "all_electrons_eV": 110.4, "VASP_eV": {"H and Br at 400 eV": 91.24, "H_h_GW and Br_GW at 900 eV": 91.13}, "error_in_%": {"H and Br at 400 eV": -17.3, "H_h_GW and Br_GW at 900 eV": -17.5}}, {"distance_Å": 0.5, "all_electrons_eV": 83.04, "VASP_eV": {"H and Br at 400 eV": 70.29, "H_h_GW and Br_GW at 900 eV": 70.6}, "error_in_%": {"H and Br at 400 eV": -15.4, "H_h_GW and Br_GW at 900 eV": -15.0}}, {"distance_Å": 0.6, "all_electrons_eV": 47.04, "VASP_eV": {"H and Br at 400 eV": 40.96, "H_h_GW and Br_GW at 900 eV": 41.62}, "error_in_%": {"H and Br at 400 eV": -12.9, "H_h_GW and Br_GW at 900 eV": -11.5}}, {"distance_Å": 0.7, "all_electrons_eV": 25.62, "VASP_eV": {"H and Br at 400 eV": 22.74, "H_h_GW and Br_GW at 900 eV": 23.33}, "error_in_%": {"H and Br at 400 eV": -11.2, "H_h_GW and Br_GW at 900 eV": -8.9}}, {"distance_Å": 0.8, "all_electrons_eV": 12.71, "VASP_eV": {"H and Br at 400 eV": 11.44, "H_h_GW and Br_GW at 900 eV": 11.81}, "error_in_%": {"H and Br at 400 eV": -10.0, "H_h_GW and Br_GW at 900 eV": -7.1}}, {"distance_Å": 0.9, "all_electrons_eV": 4.957, "VASP_eV": {"H and Br at 400 eV": 4.473, "H_h_GW and Br_GW at 900 eV": 4.642}, "error_in_%": {"H and Br at 400 eV": -9.8, "H_h_GW and Br_GW at 900 eV": -6.4}}, {"distance_Å": 1.0, "all_electrons_eV": 0.37, "VASP_eV": {"H and Br at 400 eV": 0.228, "H_h_GW and Br_GW at 900 eV": 0.284}}, {"distance_Å": 1.1, "all_electrons_eV": -2.268, "VASP_eV": {"H and Br at 400 eV": -2.284, "H_h_GW and Br_GW at 900 eV": -2.281}}, {"distance_Å": 1.2, "all_electrons_eV": -3.698, "VASP_eV": {"H and Br at 400 eV": -3.683, "H_h_GW and Br_GW at 900 eV": -3.697}}, {"distance_Å": 1.3, "all_electrons_eV": -4.376, "VASP_eV": {"H and Br at 400 eV": -4.364, "H_h_GW and Br_GW at 900 eV": -4.377}}, {"distance_Å": 1.4, "all_electrons_eV": -4.59, "VASP_eV": {"H and Br at 400 eV": -4.585, "H_h_GW and Br_GW at 900 eV": -4.594}}, {"distance_Å": 1.5, "all_electrons_eV": -4.519, "VASP_eV": {"H and Br at 400 eV": -4.519, "H_h_GW and Br_GW at 900 eV": -4.524}}]}, "run_times": ["a free atom's levels in PySCF, in r²SCAN and then Hartree–Fock, to choose its frozen core, 2 runs (1 atoms): 2 to 5 s each on 16 vCPUs (AMD EPYC).", "all-electron runs of a free atom in PySCF: a search of its configurations in r²SCAN, and then LDA, PBE0, ωB97M-V, Hartree–Fock, MP2 and CCSD(T), 2 runs (1 atoms): 9 to 42 s each on 16 vCPUs (AMD EPYC).", "all-electron runs of the pair at each distance in PySCF: a search of its configurations in r²SCAN, and then LDA, PBE0, ωB97M-V, Hartree–Fock, MP2 and CCSD(T) (2 atoms): 1,610 s on 16 vCPUs (AMD EPYC).", "a search of the pair's configurations, in all-electron Hartree–Fock in PySCF (2 atoms): 30 s on 16 vCPUs (AMD EPYC).", "all-electron r²SCAN single points without spin in PySCF, of the pair and its atoms (2 atoms): 26 s on 16 vCPUs (AMD EPYC)."]}